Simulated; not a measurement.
{"material": "amorphous B₄₀H₃₁N₂₉ at 2.009 g/cm³", "nominal_atomic_percent": {"B": 40.0, "H": 31.0, "N": 29.0}, "how_its_cells_were_made": "Learned potentials (NEPs) cooled 6 melts of about 128 atoms (starting temperature 3300 to 3800 K) at 7.2 to 120 K/ps, at the stated density. Of several coolings of each, the amorphous one of lowest energy was annealed by the learned potential PET-MAD. The amorphous ones were 6 from NEP89. VASP, in r²SCAN+rVV10 without spin, then relaxed each glass's atoms at 0 K. Springs hindered gas molecules from forming while it was hot. The density is an input. So fast a quench leaves far more dangling bonds than a real film has, and the composition may really crystallise or unmix.", "cell": "Number 4 of 6. One cell's values scatter about the glass's.", "atoms_in_the_cell": {"B": 52, "H": 40, "N": 38}, "structure": {"method": "A learned potential's quench, last relaxed in r²SCAN+rVV10 by our DFT code.", "cubic_cell_side_angstrom": 9.789, "positions_angstrom": {"B": [[8.76, 4.14, 1.12], [5.01, 7.99, 4.07], [7.38, 9.5, 7.9], [7.41, 6.36, 8.62], [2.2, 1.9, 8.84], [8.06, 8.5, 5.12], [7.17, 8.72, 2.69], [6.07, 4.21, 8.4], [8.42, 4.36, 7.66], [3.66, 4.14, 9.13], [3.66, 8.51, 4.96], [8.7, 8.46, 7.65], [5.0, 6.11, 6.09], [5.15, 5.24, 4.57], [5.01, 6.21, 9.36], [3.69, 5.18, 5.46], [9.33, 0.02, 1.87], [3.4, 6.92, 6.22], [2.27, 7.68, 4.95], [6.6, 8.15, 0.08], [7.18, 2.21, 7.4], [1.24, 8.03, 1.23], [2.74, 1.65, 6.38], [5.39, 2.98, 3.83], [5.19, 1.88, 1.85], [0.7, 5.76, 1.86], [2.3, 6.06, 4.95], [1.31, 4.0, 0.27], [4.74, 2.08, 7.98], [8.3, 0.99, 5.8], [0.62, 1.82, 2.36], [7.54, 4.15, 4.35], [0.65, 9.47, 9.33], [4.89, 6.45, 3.31], [2.66, 6.07, 0.46], [5.89, 6.76, 4.76], [5.5, 0.43, 9.68], [3.55, 5.49, 3.75], [0.66, 0.61, 7.09], [3.41, 7.41, 3.54], [7.36, 1.47, 3.27], [6.96, 2.69, 0.6], [9.34, 7.53, 2.95], [3.13, 9.01, 9.4], [0.67, 2.09, 5.09], [8.42, 2.77, 3.93], [5.01, 7.8, 5.83], [9.69, 5.59, 4.35], [9.72, 2.0, 0.72], [0.92, 4.63, 6.49], [0.0, 6.36, 7.98], [7.46, 6.73, 4.44]], "H": [[4.47, 2.77, 5.99], [7.36, 0.53, 1.48], [3.95, 2.34, 0.01], [7.96, 2.58, 2.75], [7.95, 4.93, 1.49], [1.83, 1.7, 2.34], [3.0, 7.92, 2.55], [8.55, 0.36, 9.71], [4.75, 1.16, 6.09], [4.0, 2.06, 1.87], [3.02, 7.02, 7.33], [3.29, 8.89, 8.22], [0.38, 0.62, 2.75], [1.07, 6.9, 7.89], [6.87, 6.96, 1.63], [3.39, 4.16, 5.96], [4.91, 0.9, 8.31], [6.42, 3.73, 0.85], [5.53, 8.54, 6.6], [3.83, 0.22, 1.22], [3.08, 4.74, 2.95], [2.33, 1.08, 9.66], [5.35, 6.24, 2.24], [9.14, 2.62, 6.84], [4.2, 3.02, 3.91], [0.6, 3.51, 3.59], [2.24, 0.82, 4.5], [5.6, 5.71, 6.99], [1.92, 4.26, 7.01], [0.66, 3.17, 5.83], [1.27, 8.32, 4.98], [8.2, 5.43, 5.82], [5.2, 9.31, 2.52], [2.71, 2.37, 4.4], [7.14, 9.19, 5.31], [4.05, 7.56, 0.82], [9.71, 7.56, 5.92], [5.79, 0.11, 3.91], [3.66, 9.7, 4.92], [0.35, 2.97, 8.63]], "N": [[8.86, 8.06, 6.14], [0.37, 4.52, 1.22], [8.25, 5.48, 4.79], [6.97, 7.95, 1.44], [1.59, 6.64, 1.21], [9.64, 5.05, 7.42], [2.52, 4.7, 9.77], [0.16, 2.59, 3.7], [8.66, 7.09, 8.45], [0.11, 8.45, 2.05], [7.85, 0.29, 2.36], [7.77, 1.59, 4.63], [4.21, 1.93, 6.51], [4.88, 4.83, 8.93], [9.45, 0.46, 0.4], [7.37, 0.84, 6.99], [1.78, 8.88, 0.21], [3.87, 6.77, 0.23], [0.01, 6.19, 3.04], [5.92, 1.93, 3.05], [6.11, 4.09, 4.37], [4.22, 9.58, 0.39], [1.91, 1.4, 7.43], [8.4, 2.83, 0.64], [0.99, 5.33, 5.18], [6.23, 6.92, 9.19], [0.95, 2.71, 9.42], [2.18, 1.72, 4.98], [6.58, 9.4, 9.11], [0.24, 9.38, 7.95], [7.31, 4.96, 8.29], [3.61, 2.66, 8.89], [5.96, 1.59, 0.67], [8.1, 7.88, 3.71], [5.77, 9.06, 3.33], [8.31, 3.04, 7.21], [9.76, 1.03, 5.88], [6.02, 2.84, 7.97]]}}, "density": {"method": "It's an input.", "g_per_cm3": 2.01}, "pressure": {"method": "The static pressure at that density, in r²SCAN+rVV10 by our DFT code.", "known_error": "It was within 1.5 GPa of VASP's in 19 films. It depends on the quench, and isn't a prediction of a deposited film's stress.", "gpa": 6.0}, "thermal_conductivity": {"method": "Calculated by the harmonic theory of Allen and Feldman, in r²SCAN+rVV10 without spin, by our plane-wave PAW DFT code. That relaxed the cell's atoms again at its volume, to 0.003 eV/Å, and found its force constants by perturbation theory, at 500 eV and the k-point (¼, ¼, ¼). They were interpolated to 4×4×4 wavevectors, with the long-ranged forces of the Born charges. A mode's diffusivity sums its couplings to the others by the heat flux, and we gave that sum's delta function a Gaussian's standard deviation of 2.3 meV, which is four spacings of the lower half of the modes. The modes have Bose–Einstein statistics, and the structure is frozen at every temperature. Anharmonicity, the long free paths of sound waves, any electrons' heat and a film's interfaces are left out.", "known_error": "It failed its check, and can read far too low. For 17 films of silicon nitride, silicon and carbon at room temperature, it gave a median 0.7 of the measured value, and 0.4 to 1.0 for eight in ten. It told them apart no better than one constant does. Hydrogenated silicon came out at a third of the measured value, and a bulk diamond-like carbon at under a tenth. Three carbon films read 0.8 to 1.5 at room temperature, and 0.4 to 0.9 at 100 K.", "at_300_k_w_per_m_k": 1.18, "along_x_y_and_z_at_300_k_w_per_m_k": [1.42, 1.13, 0.98], "by_temperature_w_per_m_k": {"100 K": 0.404, "150 K": 0.64, "200 K": 0.849, "250 K": 1.03, "300 K": 1.18, "400 K": 1.41, "500 K": 1.57, "600 K": 1.67}}, "dielectric_response": {"method": "Perturbation theory in r²SCAN+rVV10 by our DFT code, on a shifted 2×2×2 mesh, with the ions' part from the harmonic modes at Γ. One soft mode can dominate that part in a cell.", "known_error": "These weren't checked against measurements, and defect levels in a quenched cell's gap can inflate them. In 16 cells the electronic constant was a median 7% above that of a method in VASP, and the static one 11%.", "electronic_dielectric_constant": 4.0, "static_dielectric_constant": 6.09, "mean_born_charges_e": {"B": 1.39, "H": -0.02, "N": -1.88}}, "run_times": ["r²SCAN+rVV10 relaxation, perturbation theory with a field and Allen–Feldman sums in our DFT code (130 atoms): 607 s on 16 vCPUs (AMD EPYC)."]}